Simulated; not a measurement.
{"formula": "MgCd2O3", "space_group": "Cmc2_1", "property": "electric field gradients and quadrupole couplings", "method": {"name": "r²SCAN", "program": "dft", "known_error": "In our tests on 74 crystals, 83 quadrupole couplings of various elements lay typically 10% from the measured ones, and within 25% four times in five, though small ones can be far off."}, "notes": ["The gradients are for atoms at rest. Vzz is the tensor's principal value of largest size. A coupling is the size of eQVzz/h, for the isotope's tabulated quadrupole moment Q (Stone, IAEA, INDC(NDS)-0833, 2021). A site's number counts its element's sites in the structure's order.", "The remaining notes are on the crystal's structure and ground state.", "The gap of an oxide of Zn, Cd, In or tetravalent Sn in r²SCAN is often half the real one."], "values": {"sites": {"Mg": {"Vzz_1e21_V_per_m2": 0.158, "asymmetry": 0.36, "Vzz_axis": "towards a neighbouring O", "isotope": "25Mg", "quadrupole_coupling_size_MHz": 0.758, "highest_NQR_line_MHz": 0.222}, "Cd": {"Vzz_1e21_V_per_m2": 3.87, "asymmetry": 0.17}, "O1": {"Vzz_1e21_V_per_m2": -4.01, "asymmetry": 0.58, "isotope": "17O", "quadrupole_coupling_size_MHz": 2.48, "highest_NQR_line_MHz": 0.703}, "O2": {"Vzz_1e21_V_per_m2": -2.56, "asymmetry": 0.47, "isotope": "17O", "quadrupole_coupling_size_MHz": 1.58, "highest_NQR_line_MHz": 0.457}}}, "structure": {"cell": {"a": 10.558, "b": 6.085, "c": 5.444}, "sites": [["Mg", "4a", 0, 0.1608, 0], ["Cd", "8b", 0.1629, 0.3277, 0.4901], ["O", "4a", 0, 0.1366, 0.3603], ["O", "8b", 0.1533, 0.3209, 0.9001]], "relaxed_in": "r²SCAN", "starting_structure": "a calculated one from the Alexandria database"}, "ground_state": {"method": "r²SCAN", "program": "dft", "energy_above_hull_meV_per_atom": 85, "magnetic_order": "none"}, "run_times": {"this_property": ["r²SCAN single point with electric field gradients (12 atoms, 216 k-points): 9 s on 4 vCPUs (AMD EPYC)."]}}